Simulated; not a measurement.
{"formula": "Mg5Ag3", "space_group": "I4/mcm", "property": "plasma frequency and Fermi velocity", "method": {"name": "r²SCAN", "program": "The DFT code and BoltzTraP2 26.3.1", "known_error": "In our tests on 28 metals, its plasma frequencies missed the measured ones by 13% in the median and were mostly too high, most of all in the magnets Fe and FeSn, at 1.7 and 2.6 times the measured."}, "notes": ["BoltzTraP2 interpolated the bands from 1170 irreducible k-points. The sums over the Fermi surface are at 300 K, without spin–orbit coupling. The plasma frequency is Drude's, unscreened. All electrons are taken to have one mean free path λ, which isn't calculated. Correlations that make electrons heavier are left out."], "caution": "The crystal's structure or ground state is in some doubt; see the notes after the results.", "structure": {"cell": {"a": 10.718, "c": 5.389}, "sites": [["Mg", "4b", 0, 0.5, 0.25], ["Mg", "16k", 0.0776, 0.2222, 0], ["Ag", "4a", 0, 0, 0.25], ["Ag", "8h", 0.167, 0.667, 0]], "relaxed_in": "r²SCAN", "starting_structure": "a calculated one from the Alexandria database"}, "values": {"plasma_frequency_eV": 4.79, "rms_fermi_velocity_1e5_m_per_s": 10.5, "resistivity_times_mean_free_path_1e-16_ohm_m2": 23.7, "lowest_plasma_frequency_eV": 4.73, "highest_plasma_frequency_eV": 4.83, "resistivity_times_mean_free_path_along_best_axis_1e-16_ohm_m2": 23.5, "resistivity_times_mean_free_path_along_worst_axis_1e-16_ohm_m2": 23.9}, "ground_state": {"method": "r²SCAN", "program": "dft", "energy_above_hull_meV_per_atom": 18, "magnetic_order": "none"}, "notes_on_the_results": {"notes": ["The plasma frequency is 4.83 eV in the ab plane and 4.73 along c, with a root mean square of 4.79. On their own k-mesh, these sums have 0.15 states per eV and atom at the Fermi level.", "The resistivity times λ is 23.9 × 10⁻¹⁶ Ω m² in the ab plane and 23.5 along c, with a harmonic mean of 23.7.", "The remaining notes are on the crystal's structure and ground state.", "Learned potentials relaxed some other structures of this formula and put them higher, and DFT didn't calculate them, so one may still be lower."]}, "run_times": {"this_property": ["r²SCAN single point with band energies, 10 runs (16 atoms, 160 k-points): from 11 s (bands at 42 k-points) to 41 s (bands at 320 k-points) on 16 vCPUs (AMD EPYC), summing to 4.8 min.", "BoltzTraP2, band interpolation and Boltzmann transport, 5 runs (16 atoms): from 8 s (7 bands, 42 irreducible k-points) to 15 s (8 bands, 1,170 irreducible k-points) on 4 vCPUs (AMD EPYC), summing to 55 s.", "Together these used 80 vCPU-minutes."]}}